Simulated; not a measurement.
{"formula": "Rh2S3", "space_group": "Pbcn", "property": "relaxed structure and ground state", "method": {"name": "RPBE", "program": "dft", "in_general": "The crystal is relaxed with density functional theory in a plane-wave PAW code, using RPBE, a GGA functional, with spin. DFT starts from a learned potential's guess (PET-MAD or PET-OMat) where that lies near the starting structure, and from the starting structure too where the guess goes far. A few collinear magnetic orders are tried wherever a moment survives, and the relaxation keeps the starting symmetry unless such an order lowers it. All this is at 0 K, for perfectly ordered crystals, without zero-point energy, spin–orbit coupling, a Hubbard U or long-range dispersion forces."}, "structure": {"cell": {"a": 8.602, "b": 6.075, "c": 6.226}, "sites": [["Rh", "8d", 0.1065, 0.2486, 0.0322], ["S", "4c", 0, 0.5467, 0.25], ["S", "8d", 0.1509, 0.1095, 0.3932]], "relaxed_in": "RPBE", "starting_structure": "a measured one from the Crystallography Open Database", "before_relaxation": {"space_group": "Pbcn", "cell": {"a": 8.462, "b": 5.985, "c": 6.138}, "sites": [["Rh", "8d", 0.1065, 0.2483, 0.0338], ["S", "4c", 0, 0.5475, 0.25], ["S", "8d", 0.1518, 0.1094, 0.393]]}}, "values": {"volume_Å3_per_atom": 16.27, "density_g_per_cm3": 6.16, "formation_energy_eV_per_atom": -0.377, "band_gap_eV": 0.19, "least_direct_gap_eV": 0.19, "magnetic_order": "none"}, "measured": ["Measured at an unlisted temperature: a = 8.462 Å, b = 5.985 Å and c = 6.138 Å (Parthé et al., Acta Crystallographica, 1967; COD 9007492). The relaxed volume is 4.7% larger. In the measured cell, the relaxed fractional coordinates put every atom within 0.01 Å of its measured place."], "notes_on_the_results": {"notes": ["Relaxed Rh₂S₃: space group Pbcn, 20 atoms in the primitive cell, 16.27 Å³ per atom, 6.16 g/cm³", "Neighbours: Rh has 6 S at 2.34 to 2.44 Å [RhS₆ octahedron, angles 79 to 109°]. S1 has 4 Rh (2 at 2.34 and 2 at 2.44 Å). S2 has 4 Rh at 2.37 to 2.43 Å. The shortest Rh–Rh distance is 3.27 Å.", "Formation energy: −0.377 eV per atom, from fcc Rh (space group Fm-3m) and orthorhombic S₈ (space group Fddd).", "Magnetism: no moments survive from a start with parallel spins.", "Band gap (RPBE): 0.19 eV, direct, at Γ."]}, "run_times": {"this_calculation": ["RPBE single point, 5 runs (20 atoms): from 4 s (36 k-points, light settings) to 14 s (192 k-points) on 4 vCPUs (AMD EPYC), summing to 47 s.", "RPBE relaxation (20 atoms, 72 k-points, 6 steps): 14 s on 16 vCPUs (AMD EPYC).", "RPBE single point with band energies (20 atoms, 72 k-points, bands at 102 k-points): 10 s on 16 vCPUs (AMD EPYC).", "RPBE single point with band energies (20 atoms, 72 k-points, bands at 11 k-points): 10 s on 4 vCPUs (AMD EPYC).", "Together these used 10 vCPU-minutes."]}}